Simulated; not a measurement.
{"formula": "CuGeO3", "space_group": "P-1", "property": "band gap", "method": {"name": "HSE06, without phonons or spin–orbit coupling", "program": "dft", "known_error": "In our tests on nine magnetic oxides of copper, HSE06's gap was always wider than the measured one, by 1.4 eV on average."}, "notes": ["Whether the gap is direct is judged in the zone of the magnetic cell, which is twice as large as the crystal's primitive cell and folds its bands.", "Excitations within a partly filled d shell can absorb light far below this gap.", "The remaining notes are on the crystal's structure and ground state.", "r²SCAN can choose the wrong magnetic order, or give one to a crystal that really has none."], "caution": "The crystal's structure or ground state is in some doubt; see the notes after the results.", "structure": {"cell": {"a": 5.106, "b": 6.295, "c": 7.36, "alpha": 86.75, "beta": 76.26, "gamma": 82.17}, "sites": [["Cu", "2i", 0.2453, 0.0926, 0.3978], ["Cu", "2i", 0.25, 0.718, 0.7668], ["Ge", "2i", 0.2035, 0.6109, 0.2874], ["Ge", "2i", 0.2739, 0.1971, 0.8952], ["O", "2i", 0.0977, 0.1444, 0.1181], ["O", "2i", 0.0977, 0.4253, 0.7885], ["O", "2i", 0.1213, 0.8061, 0.4595], ["O", "2i", 0.372, 0.3749, 0.3602], ["O", "2i", 0.3788, 1.0004, 0.725], ["O", "2i", 0.4234, 0.7063, 0.0863]], "relaxed_in": "r²SCAN", "starting_structure": "a calculated one from the Alexandria database"}, "values": {"band_gap_eV": 3.86, "gap_type": "indirect", "least_direct_gap_eV": 3.94, "sizes_of_the_largest_moments_within_atomic_spheres_μB": {"Cu": 0.78}}, "measured": ["Measured on CuGeO3 (orthorhombic chain germanate, Pmma): band gap 3.5 eV (optical absorption).", "Measured on Cu6Ge6O18 (dehydrated dioptase type, R-3): band gap 3.47 eV (powder, 300 K, UV-VIS reflectance).", "Measured on CuGeO3 (Pmma): optical gap 3.5 eV (roughly, at an unstated temperature, from the absorption edge)."], "ground_state": {"method": "r²SCAN", "program": "dft", "energy_above_hull_meV_per_atom": 62, "band_gap_eV": 1.32, "magnetic_order": "antiferromagnetic"}, "notes_on_the_results": {"notes": ["The remaining notes are on the crystal's structure and ground state.", "Another structure of this formula, a measured one (COD 1539510) in space group Pmma, lies 25 meV per atom below the crystal."]}, "run_times": {"this_property": ["HSE06 single point with band energies (40 atoms, 24 k-points, bands at 7 k-points, spin-polarised): 87 s on 32 vCPUs (AMD EPYC)."]}}